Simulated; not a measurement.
{"material": "amorphous Sc₀.₆Y₀.₄O₁.₅ on monolayer MoS₂", "family": "amorphous insulators on monolayer channels", "design": {"channel": "MoS2", "host": "Sc", "guest": "Y", "share": 0.4, "nitrogen": 0}, "what": "one periodic stack of amorphous Sc₀.₆Y₀.₄O₁.₅ and monolayer MoS₂, with two interfaces", "formula": "Mo12Sc28Y18H8O73S24", "method": "A stack is periodic, with one perfect trigonal prismatic sheet of 12 formula units between the two faces of a film of the insulator. The film was melted and quenched alone by the learned potential PET-MAD, with every mass set to 25 u, and four hydrogens on each face, which extra anions balance (two H₂O in an oxide). Restraints kept it within 21 Å, the anions apart, and each hydrogen on an anion near its face. That potential, with D3's dispersion, laid the sheet on the film and set the stack's height. Then r²SCAN+rVV10 relaxed its atoms for up to about eight steps at Γ, and r²SCAN at one other k-point lined up the sheet and the film's middle by the potentials at their atoms. The insulator's edges are medians over 6 cells of the glass alone, which PET-MAD quenched and r²SCAN relaxed. They are from PBE0 with 1/ε∞ of exact exchange, in one snapshot of PET-MAD's zero-point and 300 K vibrations. The sheet is cut from the 2H crystal, as r²SCAN+rVV10 relaxes that. Its edges are the free sheet's in HSE06, each moved as spin–orbit coupling moves r²SCAN's. The code is our DFT code, but for the crystal, the spin–orbit shifts and the glass's ε∞, which are VASP's.", "check_against_measurements": {"summary": "This method failed its check, against 20 barriers for holes by photoemission on MoS₂ and WS₂ of one or more layers. A change of insulator was 1.31 eV off (root mean square), where 0.5 was allowed and predicting no change gives 1.28. The values were 1.0 eV off, and the worst, one each of TiO₂ and ZnO, 2.5 eV. Three changes of channel on silica were 0.95 eV off, against 0.57. Six conduction edges by internal photoemission were from 0.4 eV too low to 1.4 eV too high. These figures are from before hydrogen was tethered to the anions in the melt. The channel's gap, which the barrier for electrons subtracts, is unchecked, as are the density, the permittivity and the bonds.", "properties": {}}, "caveats": ["The barriers rest on the dipoles of the film's faces, which the potential and the assumed amount of hydrogen set, and the standard errors leave that out. The potential feels no long-range field, and nothing keeps a film unpolarised. So a stack's barriers are for the film's middle, between faces whose own can differ by 2 eV. An insulator that is grown on a sheet may meet it quite differently, and its screening of the sheet's gap isn't included.", "A stack has a gap if r²SCAN gives it over 0.3 eV at its one k-point. The others are averaged in, and the mean is unsound if they are the majority.", "By our own rule, a cell is partly crystallised if its cations' strongest Bragg peak is over half a perfect crystal's. Glassy ones have 0.15 to 0.4 of it, and some lie between.", "The hybrid's gaps of these glasses can miss those of real films by about 2 eV either way. Silica's is 9.9 eV against a measured 8.9 (Afanas'ev and Stesmans, 2000).", "The quick quench leaves defects in some films, such as molecules of water, or silicon with under four anions."], "this_stack": {"electron_barrier_ev": 3.802, "hole_barrier_ev": -0.078, "r2scan_gap_at_one_k_point_ev": 0.96}, "mean_of_all_stacks": {"electron_barrier_ev": 3.191, "hole_barrier_ev": 0.532, "percent_with_a_gap": 100.0}, "partly_crystallised": false, "strongest_bragg_peak_of_the_cations": 0.194, "closest_pair_across_without_hydrogen": {"atoms": "S–O", "angstrom": 2.67}, "hydrogens_on_no_anion": 0, "oxygens_with_two_or_more_hydrogens": 0, "quench_ps": 13.8, "structure_from_learned_potential": {"lattice_angstrom": [[11.0, 0.0, 0.0], [-5.5, 9.526, 0.0], [0.0, 0.0, 23.602]], "sites_fractional": [["Mo", 0.1718, 0.653, 0.0597], ["S", 0.8391, 0.3192, 0.9921], ["S", 0.8364, 0.3178, 0.123], ["Mo", 0.3391, 0.9869, 0.0593], ["S", 0.0069, 0.6542, 0.994], ["S", 0.0048, 0.6498, 0.1263], ["Mo", 0.1722, 0.1511, 0.0588], ["S", 0.8461, 0.8209, 0.9974], ["S", 0.8394, 0.8189, 0.1265], ["Mo", 0.3382, 0.4839, 0.0583], ["S", 0.0049, 0.1508, 0.9931], ["S", 0.0076, 0.1547, 0.1254], ["Mo", 0.5033, 0.8188, 0.0592], ["S", 0.1717, 0.4863, 0.9929], ["S", 0.1719, 0.4846, 0.1246], ["Mo", 0.5065, 0.3187, 0.0572], ["S", 0.1717, 0.9842, 0.9937], ["S", 0.175, 0.988, 0.126], ["Mo", 0.6733, 0.6515, 0.0593], ["S", 0.3374, 0.3175, 0.9921], ["S", 0.3406, 0.3166, 0.1229], ["Mo", 0.841, 0.9866, 0.0602], ["S", 0.5056, 0.6531, 0.9937], ["S", 0.5045, 0.652, 0.1243], ["Mo", 0.6704, 0.1527, 0.0575], ["S", 0.3381, 0.8205, 0.994], ["S", 0.3386, 0.8205, 0.1257], ["Mo", 0.8389, 0.4863, 0.0584], ["S", 0.5043, 0.151, 0.9916], ["S", 0.5063, 0.1544, 0.1242], ["Mo", 0.0093, 0.819, 0.0615], ["S", 0.674, 0.4872, 0.9915], ["S", 0.6712, 0.4832, 0.1242], ["Mo", 0.0051, 0.3183, 0.0584], ["S", 0.6729, 0.9846, 0.9935], ["S", 0.6711, 0.9866, 0.1238], ["O", 0.9403, 0.3159, 0.4952], ["Y", 0.351, 0.8932, 0.6569], ["O", 0.2035, 0.8318, 0.7353], ["O", 0.1055, 0.1692, 0.5424], ["Y", 0.1154, 0.2839, 0.271], ["Sc", 0.3843, 0.8344, 0.4201], ["Y", 0.4935, 0.3585, 0.2903], ["Sc", 0.7759, 0.1938, 0.4371], ["O", 0.6644, 0.2823, 0.487], ["Y", 0.8369, 0.875, 0.8088], ["O", 0.8174, 0.6233, 0.4533], ["Sc", 0.9968, 0.4054, 0.8185], ["O", 0.9465, 0.3419, 0.2435], ["O", 0.8462, 0.564, 0.5678], ["O", 0.0908, 0.6185, 0.8188], ["Sc", 0.2963, 0.7627, 0.7974], ["O", 0.7951, 0.34, 0.8326], ["O", 0.7466, 0.7749, 0.7259], ["Sc", 0.3721, 0.391, 0.7783], ["O", 0.5345, 0.9229, 0.7045], ["O", 0.051, 0.035, 0.6996], ["O", 0.7852, 0.2527, 0.6013], ["O", 0.2506, 0.454, 0.4532], ["Sc", 0.2546, 0.9326, 0.5157], ["O", 0.5923, 0.821, 0.8008], ["O", 0.3894, 0.7029, 0.6317], ["O", 0.4896, 0.5019, 0.8498], ["O", 0.0024, 0.3813, 0.7368], ["Y", 0.6759, 0.061, 0.7789], ["O", 0.7315, 0.7578, 0.3504], ["O", 0.6557, 0.6297, 0.2484], ["O", 0.6332, 0.2255, 0.2656], ["O", 0.889, 0.1012, 0.8055], ["O", 0.7172, 0.8058, 0.8915], ["Y", 0.2283, 0.6322, 0.5527], ["Sc", 0.0011, 0.6952, 0.6225], ["O", 0.5477, 0.0463, 0.4162], ["O", 0.5905, 0.4302, 0.7601], ["O", 0.336, 0.0999, 0.6755], ["Sc", 0.9419, 0.2141, 0.5692], ["Y", 0.7537, 0.1173, 0.2354], ["Sc", 0.5165, 0.6866, 0.8648], ["O", 0.8817, 0.4073, 0.4073], ["Sc", 0.4837, 0.5742, 0.5999], ["O", 0.8968, 0.6159, 0.7001], ["O", 0.4257, 0.3514, 0.5923], ["O", 0.6885, 0.6993, 0.6221], ["O", 0.1953, 0.8128, 0.5879], ["O", 0.9136, 0.0837, 0.2737], ["Y", 0.6756, 0.4531, 0.8429], ["O", 0.9601, 0.6047, 0.2792], ["O", 0.2812, 0.6612, 0.2658], ["O", 0.9633, 0.8502, 0.6063], ["O", 0.3303, 0.6339, 0.7526], ["O", 0.4753, 0.5402, 0.692], ["O", 0.1728, 0.6706, 0.383], ["O", 0.0372, 0.8303, 0.3478], ["Y", 0.2118, 0.4912, 0.6764], ["O", 0.4486, 0.493, 0.3448], ["Sc", 0.0916, 0.4729, 0.4229], ["Sc", 0.8524, 0.9065, 0.6557], ["O", 0.3729, 0.1404, 0.5176], ["O", 0.2469, 0.2087, 0.3102], ["O", 0.2291, 0.3112, 0.7151], ["O", 0.4956, 0.7527, 0.3866], ["Y", 0.3207, 0.3432, 0.5123], ["Sc", 0.9965, 0.7079, 0.7768], ["O", 0.1153, 0.3675, 0.3524], ["O", 0.5087, 0.0462, 0.6021], ["Sc", 0.2019, 0.0246, 0.748], ["O", 0.7002, 0.4866, 0.3336], ["Y", 0.5694, 0.2563, 0.5763], ["Y", 0.8001, 0.7262, 0.5386], ["Sc", 0.1587, 0.7334, 0.3067], ["O", 0.5647, 0.6103, 0.5159], ["Sc", 0.5285, 0.7404, 0.718], ["Sc", 0.2743, 0.3441, 0.3856], ["O", 0.3223, 0.9323, 0.3142], ["O", 0.4479, 0.983, 0.8129], ["O", 0.0272, 0.8773, 0.4895], ["O", 0.0491, 0.904, 0.8019], ["Sc", 0.2297, 0.0348, 0.3551], ["Y", 0.4908, 0.6864, 0.2989], ["O", 0.6719, 0.202, 0.7158], ["O", 0.3508, 0.4398, 0.2401], ["O", 0.2542, 0.9346, 0.4287], ["Y", 0.8295, 0.3901, 0.3181], ["Sc", 0.5184, 0.2462, 0.7173], ["Y", 0.8554, 0.3939, 0.6736], ["Y", 0.7847, 0.9751, 0.3496], ["O", 0.0686, 0.5467, 0.6291], ["Y", 0.5971, 0.5958, 0.4199], ["Sc", 0.0234, 0.054, 0.4727], ["O", 0.3461, 0.7092, 0.8777], ["Sc", 0.8567, 0.4712, 0.4929], ["Y", 0.209, 0.1955, 0.6336], ["Sc", 0.827, 0.6771, 0.3046], ["O", 0.608, 0.9338, 0.2844], ["O", 0.3591, 0.2019, 0.7835], ["O", 0.1671, 0.3566, 0.8267], ["O", 0.6448, 0.3863, 0.6565], ["O", 0.2697, 0.4639, 0.5798], ["O", 0.1813, 0.1479, 0.4212], ["O", 0.4583, 0.3691, 0.4402], ["Sc", 0.48, 0.1942, 0.4424], ["Sc", 0.6797, 0.0596, 0.6394], ["Sc", 0.0032, 0.1868, 0.7306], ["O", 0.8084, 0.05, 0.7009], ["O", 0.7608, 0.1682, 0.3481], ["O", 0.4527, 0.1914, 0.3562], ["Sc", 0.0356, 0.7485, 0.428], ["O", 0.0672, 0.6111, 0.4846], ["Sc", 0.5346, 0.0701, 0.3274], ["O", 0.0426, 0.263, 0.6427], ["O", 0.3567, 0.82, 0.5013], ["O", 0.8251, 0.6549, 0.8239], ["O", 0.8514, 0.0482, 0.4379], ["Sc", 0.682, 0.5745, 0.6934], ["O", 0.802, 0.0064, 0.5891], ["H", 0.3677, 0.4616, 0.2005], ["H", 0.6609, 0.6329, 0.2077], ["H", 0.9661, 0.4219, 0.2203], ["H", 0.2669, 0.6394, 0.226], ["H", 0.7596, 0.7715, 0.9179], ["H", 0.2613, 0.641, 0.8961], ["H", 0.1507, 0.2889, 0.8558], ["H", 0.4207, 0.0355, 0.8372]]}, "structure_after_r2scan": {"lattice_angstrom": [[11.0, 0.0, 0.0], [-5.5, 9.526, 0.0], [0.0, 0.0, 23.602]], "sites_fractional": [["Mo", 0.1877, 0.6522, 0.0547], ["S", 0.8544, 0.3184, 0.9869], ["S", 0.8519, 0.3178, 0.1188], ["Mo", 0.3542, 0.9857, 0.0549], ["S", 0.0224, 0.6538, 0.9882], ["S", 0.0201, 0.6491, 0.1212], ["Mo", 0.187, 0.151, 0.0547], ["S", 0.859, 0.8202, 0.9905], ["S", 0.8534, 0.8176, 0.1217], ["Mo", 0.3523, 0.4838, 0.0545], ["S", 0.0203, 0.1505, 0.9882], ["S", 0.0214, 0.1532, 0.1212], ["Mo", 0.5192, 0.8188, 0.0546], ["S", 0.1867, 0.4853, 0.9883], ["S", 0.1856, 0.4842, 0.1207], ["Mo", 0.5208, 0.3184, 0.0533], ["S", 0.1864, 0.9839, 0.9889], ["S", 0.1887, 0.986, 0.1218], ["Mo", 0.6878, 0.6525, 0.0542], ["S", 0.3519, 0.3173, 0.9878], ["S", 0.3553, 0.3171, 0.1199], ["Mo", 0.8546, 0.9851, 0.0552], ["S", 0.5186, 0.6511, 0.9888], ["S", 0.5196, 0.6516, 0.1202], ["Mo", 0.6864, 0.1516, 0.0531], ["S", 0.3534, 0.8202, 0.9887], ["S", 0.3536, 0.819, 0.1213], ["Mo", 0.8542, 0.4854, 0.0534], ["S", 0.5192, 0.1507, 0.9871], ["S", 0.5217, 0.1532, 0.1201], ["Mo", 0.022, 0.8182, 0.0563], ["S", 0.6877, 0.4862, 0.9868], ["S", 0.6875, 0.4848, 0.1198], ["Mo", 0.0201, 0.318, 0.054], ["S", 0.6877, 0.9837, 0.988], ["S", 0.6868, 0.9862, 0.1206], ["O", 0.9395, 0.3218, 0.4946], ["Y", 0.3482, 0.8948, 0.6605], ["O", 0.2061, 0.8413, 0.7403], ["O", 0.0998, 0.1679, 0.5421], ["Y", 0.1001, 0.2684, 0.276], ["Sc", 0.3762, 0.839, 0.4199], ["Y", 0.4856, 0.3547, 0.2933], ["Sc", 0.7764, 0.2038, 0.4345], ["O", 0.6604, 0.278, 0.4855], ["Y", 0.8382, 0.8894, 0.8064], ["O", 0.8169, 0.6124, 0.4574], ["Sc", 0.9841, 0.4051, 0.8195], ["O", 0.9459, 0.3445, 0.2445], ["O", 0.8489, 0.5634, 0.5716], ["O", 0.0845, 0.62, 0.8191], ["Sc", 0.2922, 0.7615, 0.8022], ["O", 0.7759, 0.3212, 0.833], ["O", 0.7454, 0.7729, 0.7273], ["Sc", 0.3949, 0.4011, 0.7709], ["O", 0.5293, 0.9296, 0.7092], ["O", 0.0445, 0.035, 0.7002], ["O", 0.7861, 0.2574, 0.6005], ["O", 0.2478, 0.4547, 0.4546], ["Sc", 0.2437, 0.9328, 0.5167], ["O", 0.598, 0.8314, 0.8027], ["O", 0.3943, 0.7055, 0.636], ["O", 0.492, 0.5031, 0.8453], ["O", 0.0006, 0.3831, 0.7372], ["Y", 0.6737, 0.0711, 0.7841], ["O", 0.7511, 0.7672, 0.368], ["O", 0.6555, 0.6641, 0.2548], ["O", 0.62, 0.238, 0.2657], ["O", 0.8946, 0.118, 0.8082], ["O", 0.728, 0.7954, 0.8922], ["Y", 0.2305, 0.6375, 0.5547], ["Sc", 0.0044, 0.7011, 0.6245], ["O", 0.5544, 0.0428, 0.4106], ["O", 0.5983, 0.4297, 0.7571], ["O", 0.3281, 0.0993, 0.6763], ["Sc", 0.9383, 0.2138, 0.5693], ["Y", 0.7514, 0.1109, 0.2444], ["Sc", 0.5224, 0.6878, 0.8626], ["O", 0.8817, 0.4115, 0.4053], ["Sc", 0.4807, 0.5678, 0.6022], ["O", 0.8988, 0.6212, 0.7016], ["O", 0.4168, 0.347, 0.5961], ["O", 0.6853, 0.6989, 0.6234], ["O", 0.1973, 0.8169, 0.5895], ["O", 0.906, 0.0714, 0.2721], ["Y", 0.6708, 0.4453, 0.8412], ["O", 0.9494, 0.611, 0.2794], ["O", 0.2628, 0.6638, 0.2623], ["O", 0.9611, 0.8512, 0.6062], ["O", 0.3329, 0.6398, 0.7548], ["O", 0.4737, 0.5375, 0.6961], ["O", 0.1713, 0.6785, 0.3855], ["O", 0.0365, 0.8298, 0.3512], ["Y", 0.2114, 0.4935, 0.6796], ["O", 0.4452, 0.497, 0.3463], ["Sc", 0.0908, 0.4768, 0.4237], ["Sc", 0.8487, 0.9061, 0.6565], ["O", 0.3683, 0.1388, 0.5209], ["O", 0.2458, 0.211, 0.3112], ["O", 0.2213, 0.3074, 0.7223], ["O", 0.4945, 0.7661, 0.3813], ["Y", 0.3178, 0.3435, 0.5141], ["Sc", 0.9952, 0.7151, 0.7791], ["O", 0.1163, 0.3734, 0.3534], ["O", 0.5095, 0.0554, 0.6091], ["Sc", 0.2016, 0.0325, 0.7498], ["O", 0.6941, 0.4962, 0.3376], ["Y", 0.5669, 0.2575, 0.5757], ["Y", 0.7967, 0.7197, 0.5405], ["Sc", 0.148, 0.7388, 0.3087], ["O", 0.5629, 0.5933, 0.5176], ["Sc", 0.5279, 0.7477, 0.7184], ["Sc", 0.272, 0.3468, 0.3881], ["O", 0.3116, 0.9356, 0.3118], ["O", 0.4466, 0.9757, 0.8242], ["O", 0.0248, 0.8765, 0.4887], ["O", 0.0462, 0.9117, 0.8037], ["Sc", 0.2209, 0.0358, 0.3569], ["Y", 0.4608, 0.6752, 0.296], ["O", 0.6799, 0.2073, 0.7155], ["O", 0.338, 0.4414, 0.2405], ["O", 0.2718, 0.9577, 0.4296], ["Y", 0.8208, 0.3962, 0.317], ["Sc", 0.5208, 0.244, 0.7128], ["Y", 0.8589, 0.4014, 0.672], ["Y", 0.7142, 0.9418, 0.3657], ["O", 0.0746, 0.5544, 0.6316], ["Y", 0.6057, 0.5745, 0.4201], ["Sc", 0.0136, 0.0524, 0.4719], ["O", 0.3361, 0.6787, 0.8785], ["Sc", 0.8586, 0.4647, 0.4986], ["Y", 0.2008, 0.191, 0.6343], ["Sc", 0.8255, 0.693, 0.3098], ["O", 0.5836, 0.9259, 0.2827], ["O", 0.3744, 0.2033, 0.7826], ["O", 0.1433, 0.3838, 0.8531], ["O", 0.6459, 0.3891, 0.6546], ["O", 0.2688, 0.4673, 0.5815], ["O", 0.169, 0.1457, 0.4205], ["O", 0.4463, 0.3553, 0.4404], ["Sc", 0.4678, 0.1794, 0.4434], ["Sc", 0.6806, 0.0675, 0.6445], ["Sc", 0.9956, 0.1884, 0.7295], ["O", 0.7989, 0.0387, 0.7063], ["O", 0.7577, 0.1696, 0.3404], ["O", 0.4464, 0.1911, 0.3577], ["Sc", 0.0222, 0.738, 0.4307], ["O", 0.066, 0.6122, 0.4867], ["Sc", 0.5213, 0.0731, 0.3235], ["O", 0.0391, 0.2642, 0.6436], ["O", 0.3518, 0.824, 0.5011], ["O", 0.8233, 0.6518, 0.828], ["O", 0.8395, 0.0534, 0.4414], ["Sc", 0.6868, 0.5781, 0.6936], ["O", 0.8009, 0.0113, 0.5933], ["H", 0.3545, 0.4643, 0.2009], ["H", 0.6705, 0.681, 0.2147], ["H", 0.9644, 0.424, 0.2212], ["H", 0.2055, 0.58, 0.241], ["H", 0.7666, 0.7326, 0.8921], ["H", 0.2623, 0.5806, 0.8792], ["H", 0.1037, 0.2845, 0.8601], ["H", 0.4154, 0.0433, 0.8285]]}, "definitions": "The barrier for holes is the channel's valence edge less the insulator's, and that for electrons is the insulator's conduction edge less the channel's. By our own rule, the glass's valence edge passes over one filled level for every 20 anions, which in oxides usually puts it 0.2 to 0.7 eV under the highest, and with nitrogen can put it further. Its conduction edge passes over up to as many empty levels that are spread over fewer than ten atoms.", "run_times": ["r²SCAN and HSE06 on the channel in our DFT code, 2 runs (3 to 12 atoms): 8 to 30 s each on 16 vCPUs (AMD EPYC, Intel Xeon).", "melt, quench and vibrations of the glass with PET-MAD, 6 runs (100 atoms): 2,386 to 2,491 s each on 4 vCPUs (AMD EPYC).", "r²SCAN relaxation of the glass in our DFT code, 6 runs (100 atoms): 140 to 402 s each on 16 vCPUs (AMD EPYC, Intel Xeon).", "levels of the glass in our DFT code, once with HSE06 and twice with dielectric-dependent PBE0, 6 runs (100 atoms): 221 to 456 s each on 16 vCPUs (AMD EPYC, Intel Xeon).", "melt and quench of the film with PET-MAD, 16 runs (127 atoms): 1,159 to 7,554 s each on 4 vCPUs (AMD EPYC, Intel Xeon).", "relaxation of the sheet on the film with PET-MAD and D3, 16 runs (163 atoms): 347 to 991 s each on 4 vCPUs (AMD EPYC, Intel Xeon).", "r²SCAN+rVV10 relaxation of the stack in our DFT code, 16 runs (163 atoms): 68 to 150 s each on 16 vCPUs (AMD EPYC, Intel Xeon)."]}